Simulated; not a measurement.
{"formula": "TmAl3C3", "space_group": "P6_3/mmc", "property": "refractive index and optical absorption", "method": {"name": "r²SCAN by independent particles, moved to HSE06's gap, without excitons, local fields, phonons or spin–orbit coupling", "program": "our DFT code"}, "notes": ["The 4f electrons of Tm are held in the core, so every transition from or to them is missing, and the real crystal can absorb light below these onsets.", "The onsets share the error of HSE06's gap. In our tests on six semiconductors with 4f electrons in the core, HSE06's gap was narrower than the measured one, mostly an edge of absorption, by 0.35 eV on average and by up to 0.6.", "The remaining notes are on the crystal's structure and ground state.", "Tm is calculated as trivalent, with its 4f electrons held in the core, so their moment and levels are left out. Its PAW file is pslibrary's, regenerated with an added f projector that was set by agreement with VASP."], "caution": "Some of these results are doubtful; see the notes after them.", "values": {"refractive_index_at_long_wavelengths": 2.98, "electronic_permittivity": 8.88, "refractive_index_at_589_nm": 3.56, "refractive_index_at_589_nm_by_polarisation": {"across c": 3.53, "along c": 3.63}, "birefringence_at_long_wavelengths": 0.136, "birefringence_at_589_nm": 0.097, "abbe_number": null, "onset_of_direct_absorption_at_1_per_μm_eV": 1.93, "onset_above_band_gap_eV": 1.24, "onset_of_direct_absorption_at_10_per_μm_eV": 2.27, "direct_absorption_at_589_nm_per_μm": 5.7, "efficiency_of_an_ideal_solar_cell_0.5_μm_thick_by_direct_absorption_percent": 5.6}, "structure": {"cell": {"a": 3.398, "c": 17.126}, "sites": [["Tm", "2a", 0, 0, 0], ["Al", "2c", "1/3", "2/3", 0.25], ["Al", "4f", "1/3", "2/3", 0.6329], ["C", "2d", "1/3", "2/3", 0.75], ["C", "4f", "1/3", "2/3", 0.0913]], "relaxed_in": "r²SCAN", "starting_structure": "a calculated one from the Materials Project"}, "ground_state": {"method": "r²SCAN", "program": "our DFT code", "energy_above_hull_meV_per_atom": 0, "magnetic_order_without_4f_moments": "none"}, "notes_on_the_results": {"notes": ["Every transition is moved up by 0.47 eV, which makes the least direct gap 1.93 eV, as in HSE06. The band gap in HSE06 is 0.69 eV, and without phonons nothing is absorbed between the two.", "The transition across r²SCAN's least direct gap, at M, is allowed: its Kane energy 2|p|²/m is 1.58 eV, as a mean over polarisations (2.4 across c and 0.00 along c). That is summed over the 2 transitions within about 0.03 eV of the lowest.", "Some polarisation reaches 1 per μm at 1.93 eV, and at 2.22 eV all of them do, a spread of 0.30 eV. By axis, it is first reached at 1.93 eV across c and 2.22 eV along c.", "Up to 9 eV, the mean ε₂, smoothed, has peaks of 8.5 at 4.8 eV and 13 at 7.3 eV.", "Light of 589 nm lies above the direct gap, so the index there is the real part of a complex one, which we haven't tested and which can change fast with the wavelength. The mean index rises by 0.0550 from 656 to 486 nm, for an Abbe number of 46.6, which doesn't count, since the crystal absorbs at or near those wavelengths.", "Sunlight (AM1.5G) offers 60.8 mA/cm² above the band gap of 0.69 eV, of which a film 500 nm thick on a mirror, with no reflection at its front, absorbs 16.0 by direct transitions. With only the radiative loss of a perfect absorber with that gap, a film's efficiency would be 5.6%. With so indirect a gap a real film also absorbs with a phonon's help, as silicon does, and could be far more efficient.", "The remaining notes are on the crystal's structure and ground state.", "In r²SCAN, a gap as narrow as this crystal's is often half the real one, or less."], "on_the_method": {"known_error": "We have no test with 4f electrons held in the core, and in our tests on 54 other crystals with direct gaps over 1.2 eV, it missed the refractive index measured below the gap by 3% on average."}}, "run_times": {"this_property": ["Our DFT code, HSE06 single point (14 atoms, 128 k-points): 25 s on 16 vCPUs (AMD EPYC).", "Our DFT code, r²SCAN single point with independent-particle optics, 2 runs (14 atoms, 242 k-points): 11 s (1 k-point for the optics, 29 empty bands) and 2.3 min (49 empty bands) on 4 vCPUs (AMD EPYC).", "Together these used 17 vCPU-minutes."]}}